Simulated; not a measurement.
{"material": "amorphous Ti₆₁La₃₉ oxide", "nominal_atomic_percent": {"La": 13.9, "O": 64.35, "Ti": 21.75}, "how_its_cells_were_made": "The learned potential PET-MAD-S 1.6 cooled 6 melts of about 101 atoms (starting temperature 3500 to 3900 K) at 77 to 230 K/ps, with its pressure corrected to DFT's, to 45% of their starting temperature, and then to 300 K in a few ps. VASP, in r²SCAN+rVV10 without spin, then relaxed each glass's atoms and volume at 0 K. Springs kept the hot anions from pairing. So fast a quench leaves more disorder than a real glass has, and the composition may really crystallise or unmix.", "cell": "Number 6 of 6. One cell's values scatter about the glass's.", "atoms_in_the_cell": {"La": 14, "O": 65, "Ti": 22}, "structure": {"method": "A learned potential's quench, last relaxed in r²SCAN+rVV10 by our DFT code.", "cubic_cell_side_angstrom": 10.978, "positions_angstrom": {"La": [[9.94, 9.01, 2.93], [3.39, 10.67, 10.66], [2.95, 9.8, 3.53], [1.26, 2.9, 4.76], [3.37, 4.52, 10.54], [5.14, 7.14, 5.62], [5.21, 7.43, 1.5], [0.0, 5.26, 8.57], [10.9, 4.4, 1.35], [8.83, 5.75, 3.99], [7.05, 0.22, 6.64], [8.85, 1.75, 3.48], [10.46, 9.21, 9.28], [6.73, 3.8, 1.14]], "O": [[0.3, 5.15, 3.71], [4.75, 2.73, 3.03], [10.62, 2.34, 8.41], [6.81, 9.61, 1.83], [2.99, 0.92, 8.6], [7.74, 2.74, 10.23], [2.47, 3.63, 2.32], [3.1, 8.72, 1.23], [2.94, 1.25, 4.0], [9.67, 5.6, 10.46], [5.52, 10.91, 4.09], [9.77, 6.78, 1.91], [3.16, 9.17, 5.93], [6.29, 4.56, 7.18], [7.17, 6.16, 0.89], [8.6, 4.51, 8.16], [4.3, 0.2, 1.86], [1.9, 0.53, 1.66], [0.43, 10.33, 4.48], [8.27, 3.78, 5.41], [2.72, 4.72, 4.74], [2.7, 3.35, 8.19], [6.59, 2.01, 5.05], [3.36, 6.45, 3.21], [0.35, 8.73, 0.43], [5.75, 4.28, 9.86], [3.35, 9.26, 8.58], [1.63, 5.98, 0.64], [1.2, 7.88, 3.06], [4.29, 0.6, 6.38], [6.22, 7.04, 8.33], [1.55, 0.97, 6.45], [3.63, 2.19, 0.27], [7.64, 7.76, 3.4], [0.93, 0.63, 10.19], [8.44, 8.46, 10.54], [9.81, 7.8, 5.07], [1.17, 3.59, 10.2], [1.03, 9.69, 7.34], [1.02, 7.34, 8.61], [5.61, 2.05, 8.23], [4.02, 6.74, 10.27], [7.11, 1.66, 2.03], [3.7, 6.97, 7.48], [5.02, 8.44, 3.71], [0.11, 2.28, 2.65], [8.2, 1.99, 7.82], [8.26, 10.45, 4.16], [9.1, 7.32, 7.88], [9.38, 9.98, 6.87], [6.71, 9.81, 8.42], [9.87, 0.05, 1.81], [4.44, 3.04, 5.84], [10.07, 2.29, 0.19], [5.45, 8.81, 10.46], [6.08, 0.32, 10.76], [6.87, 8.93, 5.79], [7.59, 6.52, 5.99], [8.69, 4.0, 2.46], [10.83, 4.14, 6.47], [4.69, 5.03, 1.54], [10.03, 1.6, 5.68], [5.7, 5.02, 4.28], [1.47, 6.94, 5.84], [8.82, 0.0, 9.81]], "Ti": [[1.68, 6.24, 4.18], [4.73, 1.48, 4.56], [0.16, 1.06, 1.17], [4.65, 7.79, 9.05], [3.92, 4.61, 3.19], [1.35, 2.12, 9.12], [8.68, 8.3, 6.28], [1.58, 7.69, 1.22], [6.27, 3.79, 5.52], [9.39, 3.07, 6.73], [6.79, 3.39, 8.76], [0.02, 10.87, 6.07], [6.81, 9.3, 3.82], [7.06, 9.81, 10.1], [6.1, 0.27, 1.59], [9.17, 1.75, 9.64], [7.64, 6.08, 7.72], [8.74, 6.83, 0.42], [2.11, 7.89, 7.25], [3.21, 1.92, 2.0], [2.82, 10.57, 7.14], [3.99, 2.22, 7.49]]}}, "density": {"method": "The volume that VASP's r²SCAN+rVV10 gave after the learned potential's quench.", "known_error": "It was 4% from the measured density (root mean square) in 45 oxide glasses and dense films.", "g_per_cm3": 5.07}, "thermal_conductivity": {"method": "Calculated by the harmonic theory of Allen and Feldman, in r²SCAN+rVV10 without spin, by our plane-wave PAW DFT code. That relaxed the cell's atoms again at its volume, to 0.003 eV/Å, and found its force constants by perturbation theory, at 500 eV and Γ. They were interpolated to 4×4×4 wavevectors, with the long-ranged forces of the Born charges. A mode's diffusivity sums its couplings to the others by the heat flux, and we gave that sum's delta function a Gaussian's standard deviation of 1.1 meV, which is four spacings of the lower half of the modes. The modes have Bose–Einstein statistics, and the structure is frozen at every temperature. Anharmonicity, the long free paths of sound waves, any electrons' heat and a film's interfaces are left out.", "known_error": "It usually reads low, and it failed its check on films. For about 55 bulk oxide glasses at room temperature, it gave a median 0.8 of the measured value, and 0.65 to 1.1 for eight in ten. About a quarter of those were measured as diffusivities, which we multiplied by our own heat capacities. For 19 oxide and nitride films the median was 0.8 too, but that range was 0.5 to 1.6, and it predicted the changes between one laboratory's films no better than assuming none. In–Zn and In–Ga–Zn oxides read 0.45 to 0.75, and no oxide of Hf or Zr could be checked. Other temperatures are nearly unchecked, and the cold values can be much lower still, as Si₃N₄'s was at 100 K.", "at_300_k_w_per_m_k": 0.845, "along_x_y_and_z_at_300_k_w_per_m_k": [0.881, 0.863, 0.791], "by_temperature_w_per_m_k": {"100 K": 0.415, "150 K": 0.579, "200 K": 0.698, "250 K": 0.784, "300 K": 0.845, "400 K": 0.923, "500 K": 0.966, "600 K": 0.992}}, "dielectric_response": {"method": "Perturbation theory in r²SCAN+rVV10 by our DFT code, on a shifted 2×2×2 mesh, with the ions' part from the harmonic modes at Γ. One soft mode can dominate that part in a cell.", "known_error": "These weren't themselves checked against measurements. In 356 oxide cells both constants were a median 2% above those of a method in VASP, whose static constant erred by about 25% against measured oxides. That one was 1.6 to 1.8 times too high for five of nine films with much La or Zr, and only 0.4 to 0.6 of the four highest measured constants, those of Nb₂O₅, SrTa₂O₆, LaLuO₃ and a bismuth borate.", "electronic_dielectric_constant": 4.74, "static_dielectric_constant": 24.5, "mean_born_charges_e": {"La": 4.43, "O": -2.53, "Ti": 4.64}}, "notes_on_the_results": {"remarks": ["1 of the 6 melts showed Bragg peaks at first, and ended amorphous only when cooled again, faster."]}, "run_times": ["r²SCAN+rVV10 relaxation, perturbation theory with a field and Allen–Feldman sums in our DFT code (101 atoms): 632 s on 16 vCPUs (AMD EPYC)."]}